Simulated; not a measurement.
{"formula": "Tl3CdFe2F9", "space_group": "C2", "property": "effective masses", "method": {"name": "r²SCAN+U without spin–orbit coupling or phonons, as the bare bands' conductivity masses, averaged over each edge's carriers at 300 K", "program": "The DFT code and BoltzTraP2 26.3.1"}, "notes": ["A carrier's mass is the harmonic mean over directions.", "The distance to the next band is the least at one k-point, among the states within 0.1 eV of the edge.", "Spin–orbit coupling on its heavy atoms can change the masses markedly.", "The moments are held in their order, which a real crystal may have lost at 300 K. Another order, even of nearly the same energy, can halve or double a heavy mass.", "Values are capped at 50 mₑ. A heavier mass is only rough, and the interpolation's noise can make it far too light.", "These masses can depend strongly on the U, and with the same U two codes differed by a quarter in one of our tests. Real carriers in such a crystal may hop as small polarons, which are left out.", "Coordinates of k are in the reciprocal axes of the conventional cell.", "The remaining notes are on the crystal's structure and ground state.", "In our tests on five chlorides and bromides, the gap in r²SCAN with a U was up to 1.5 eV too narrow. We have tested no fluoride, whose gap may be several eV too narrow.", "With spin–orbit coupling a gap in r²SCAN+U is usually too narrow, so it needn't be nearer the real one than the gap without.", "r²SCAN+U can choose the wrong magnetic order, or give one to a crystal that really has none.", "With a U, an order of the d orbitals can distort a crystal far more than it really does."], "caution": "Some of these results are doubtful; see the notes after them.", "values": {"electron_mass_mₑ": 0.54, "electron_masses_by_direction_mₑ": {"at 23° from [101]": 0.46, "along b": 0.47, "at 3° from [10−1]": 0.78}, "electron_density_of_states_mass_mₑ": 0.58, "effective_density_of_conduction_states_at_300_K_per_cm3": 1.1e+19, "conduction_bottom_at": "zone-boundary point k = (0.5, 0.5, −0.5)", "distance_to_the_next_conduction_band_of_its_spin_eV": 1.09, "hole_mass_mₑ": "over 50", "hole_masses_by_direction_mₑ": {"along a": "over 50", "along b": "over 50", "along c": "over 50"}, "hole_density_of_states_mass_mₑ": 37, "effective_density_of_valence_states_at_300_K_per_cm3": 5.6e+21, "valence_top_at": "zone-boundary point k = (1, 0, 0)", "distance_to_the_next_valence_band_of_its_spin_eV": 1.81}, "structure": {"cell": {"a": 10.475, "b": 5.989, "c": 7.371, "beta": 90.74}, "sites": [["Tl", "2a", 0, 0, 0], ["Tl", "4c", 0.1656, 0.49, 0.3312], ["Cd", "2b", 0, 0.989, 0.5], ["Fe", "4c", 0.1674, 0.4948, 0.8418], ["F", "2a", 0, 0.5013, 0], ["F", "4c", 0.087, 0.2453, 0.6775], ["F", "4c", 0.0893, 0.7273, 0.6773], ["F", "4c", 0.1697, 0.9896, 0.3235], ["F", "4c", 0.2482, 0.2603, 0.0016]], "relaxed_in": "r²SCAN+U (U = 2.5 eV on Fe)", "starting_structure": "a calculated one from the Alexandria database"}, "ground_state": {"method": "r²SCAN+U", "program": "dft", "energy_above_hull_meV_per_atom": 0, "magnetic_order": "antiferromagnetic"}, "notes_on_the_results": {"notes": ["Holes, whose edge lies at the zone-boundary point k = (1, 0, 0): 110 mₑ along a, 290 along b and 8600 along c, with a harmonic mean of 240. Their density-of-states mass, with all bands and valleys, is 36.8 mₑ. At the edge's own wavevector, the next band of its spin lies 1.99 eV lower. Among the states within 0.1 eV of the edge, that vertical distance falls to about 1.81 eV.", "The remaining notes are on the crystal's structure and ground state.", "The crystal's relaxation began in space group P-3m1 with 15 atoms in the primitive cell, and didn't keep that symmetry."], "on_the_method": {"known_error": "We have no test on magnets or on bands as narrow as its holes', whose masses depend strongly on the functional and the U, and whose real carriers often hop as small polarons."}}, "run_times": {"this_property": ["r²SCAN+U single point with band energies, 6 runs (15 atoms, 180 k-points, spin-polarised): from 54 s (bands at 122 k-points) to 4.0 min (bands at 320 k-points) on 16 vCPUs (Intel Xeon), summing to 14 min.", "BoltzTraP2, band interpolation and Boltzmann transport (15 atoms, 4 bands, 623 irreducible k-points): 8 s on 4 vCPUs (Intel Xeon).", "Together these used 3.8 vCPU-hours."]}}